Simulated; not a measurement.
{"material": "Pnma GeSe(001) on Fm-3m AgCl(110)", "family": "junctions of semiconductors and insulators", "design": {"substrate": "AgCl", "film": "GeSe", "fit": 1}, "method": "One abrupt interface between two stoichiometric slabs in vacuum, at 0 K, with the film strained to the substrate. Indices are on the axes of each space group's standard setting. Each crystal was relaxed beforehand in r²SCAN+rVV10 in VASP. The learned potential PET-MAD ranked its faces and endings, and with D3 chose the arrangement, and but for magnetic metals and some other magnets set the film's thinning and inner displacements and each slab's far face, which DFT holds as they are. r²SCAN+rVV10 in our DFT code (PAW, 480 eV, dipole correction) relaxed up to 6 Å on each side of the interface, and the same atoms of each slab alone, for up to three pairs of endings. The values are those of the pair with the highest work of separation less the cost of its two cuts, which is the potential's less what the bare slabs gain in DFT. Band edges are those of the unstrained bulk crystals in HSE06, plus any spin–orbit shift from r²SCAN in VASP, lined up by the atoms' potentials in each slab's middle, and followed to the interface along any field there.", "check_against_measurements": {"summary": "The valence offsets were compared with published measurements on 103 pairs, whatever face was measured, and the conduction offsets on 40, many of them derived from measured gaps. They were 0.91 and 0.93 eV off (root mean square). Half of the valence offsets were within 0.38 eV, but 19 missed by over 1 eV, and the worst by 3.9 eV. Sorted afterwards, those with a face that is said to be made neutral by a partly filled plane, or with a warning of a field, did no better than predicting no change, and those with a gap of over 6 eV were about 1.2 eV off. The work and the dipole are unchecked. About a fifth of the library was added after this comparison: most of its magnets, ordered alloys and semimetals, every crystal of over 24 atoms, and those with Pr, Nd or a noble gas.", "properties": {"valence offset": {"bar": "missed, with a mean error in a change of 0.92 eV, against a bar of 0.35 and 1.76 for predicting no change", "least_change_taken_as_resolved": "0.95 eV"}, "conduction offset": {"bar": "missed, with a mean error in a change of 0.70 eV, against a bar of 0.35 and 1.42 for predicting no change", "least_change_taken_as_resolved": "0.95 eV"}}}, "known_limit": "Our DFT code often warns that a k-mesh, which is shifted off Γ, lacks the crystal's symmetry. For 107 bulk crystals with that warning, the HSE06 gaps were within 0.1 eV of VASP's. Its effect on the slabs is untested.", "warnings": ["Nothing tests how far the two crystals would react in time, or whether this interface could be grown. Other faces, endings or oxygen contents can give very different values."], "caution": "Some of these results are doubtful; see the notes after them.", "substrate": {"formula": "AgCl", "space_group": "Fm-3m", "lattice_lengths_A": [5.502, 5.502, 5.502], "face": "(110)", "cells_in_the_ending": 1, "outer_planes_before_relaxing": "AgCl, AgCl at 1.9 Å", "on_the_relaxed_bare_face": "each element's outermost atom lies at a depth of 0.0 Å for Cl and 0.6 Å for Ag", "hse06_gap_eV": 2.36, "r2scan_rvv10_gap_without_spin_orbit_coupling_eV": 1.42, "spin_orbit_coupling_included": true, "bare_ionisation_energy_eV": 6.97, "bare_electron_affinity_eV": 4.61}, "film": {"formula": "GeSe", "space_group": "Pnma", "lattice_lengths_A": [10.904, 3.785, 4.571], "face": "(001)", "cells_in_the_ending": 1, "outer_planes_before_relaxing": "Ge, Se₂ at 1.8 Å, Ge at 2.3 Å", "on_the_relaxed_bare_face": "each element's outermost atom lies at a depth of 0.0 Å for Ge and 1.2 Å for Se", "note": "The lattice lengths are the unstrained crystal's, and the bare levels the strained film's.", "hse06_gap_eV": 1.33, "r2scan_rvv10_gap_without_spin_orbit_coupling_eV": 1.04, "spin_orbit_coupling_included": true, "bare_ionisation_energy_eV": 4.84, "bare_electron_affinity_eV": 3.5}, "fit": "1 cell of GeSe(001) on 2 of AgCl(110), with [010] along [1-10], in 42.8 Å² and 88 atoms; the film is strained by +2.8% and +0.9% in the plane and −2.6% along its normal", "values": {"valence_offset_eV": 0.96, "conduction_offset_eV": -0.07, "work_of_separation_J_per_m2": 0.5, "shortest_distance_across_A": 2.64, "interface_dipole_eV": -1.18, "alignment": "between types I and II, as the two conduction edges are nearly level"}, "standard_errors": {}, "definitions": {"valence_offset_eV": "The film's valence edge less the substrate's.", "conduction_offset_eV": "The film's conduction edge less the substrate's.", "work_of_separation_J_per_m2": "The energy to part the interface into two relaxed slabs, with the film still strained.", "shortest_distance_across_A": "The shortest distance between an atom of the substrate and one of the film.", "interface_dipole_eV": "How far joining raises the film's levels against the substrate's, from where a common vacuum level puts them."}, "search": ["the learned potential PET-MAD, with D3's dispersion, relaxed 32 placings, and has a work of separation of 0.51 J/m² for this one", "AgCl ends, before relaxing and in one cell of its face, in AgCl, AgCl at 1.9 Å", "GeSe ends, before relaxing and in one cell of its face, in Ge, Se₂ at 1.8 Å, Ge at 2.3 Å"], "other_endings": [], "bonding": "shortest distance across 2.64 Å (Se–Ag, the film's atom first); contacts within 1.17 times their covalent radii and 0.7 Å of both atoms' shortest: Se–Ag 4.7 per nm² at 2.64 Å, Ge–Ag 2.3 per nm² at 3.08 Å", "structure": {"cell_A": [[3.891, 0.0, 0.0], [0.0, 11.004, 0.0], [0.0, 0.0, 60.48]], "symbols": "Ag Cl Ag Cl Ag Cl Ag Cl Ag Cl Ag Cl Ag Cl Ag Cl Ag Cl Ag Cl Ag Cl Ag Cl Ag Cl Ag Cl Ag Cl Ag Cl Ag Cl Ag Cl Ag Cl Ag Cl Ag Cl Ag Cl Ag Cl Ag Cl Ge Se Se Ge Ge Se Se Ge Ge Se Se Ge Ge Se Se Ge Ge Se Se Ge Ge Se Se Ge Ge Se Se Ge Ge Se Se Ge Ge Se Se Ge Ge Se Se Ge", "substrate_atoms": 48, "positions_from_the_learned_potential_A": [[1.94, 2.77, 7.79], [1.95, 0.02, 7.47], [0.01, 0.02, 9.36], [3.89, 2.77, 9.59], [1.94, 2.75, 11.53], [1.95, 0.01, 11.45], [0.0, 0.0, 13.43], [0.0, 2.75, 13.43], [1.95, 2.75, 15.38], [1.95, 0.0, 15.38], [0.0, 0.0, 17.32], [0.0, 2.75, 17.32], [1.95, 2.75, 19.27], [1.95, 0.0, 19.27], [0.0, 0.0, 21.22], [0.0, 2.75, 21.22], [1.95, 2.75, 23.16], [1.95, 0.0, 23.16], [3.84, 0.02, 25.12], [0.03, 2.88, 25.12], [2.03, 2.74, 27.16], [1.87, 0.11, 26.92], [0.93, 0.16, 29.51], [0.08, 2.56, 29.13], [1.94, 8.27, 7.79], [1.95, 5.52, 7.47], [0.01, 5.52, 9.36], [3.89, 8.27, 9.59], [1.94, 8.25, 11.53], [1.95, 5.51, 11.45], [0.0, 5.5, 13.43], [0.0, 8.25, 13.43], [1.95, 8.25, 15.38], [1.95, 5.5, 15.38], [0.0, 5.5, 17.32], [0.0, 8.25, 17.32], [1.95, 8.25, 19.27], [1.95, 5.5, 19.27], [0.0, 5.5, 21.22], [0.0, 8.25, 21.22], [1.95, 8.25, 23.16], [1.95, 5.5, 23.16], [0.03, 5.49, 25.18], [3.86, 8.14, 25.08], [1.79, 8.31, 27.01], [2.03, 5.5, 27.32], [0.12, 5.2, 29.2], [3.65, 8.84, 28.76], [1.64, 1.89, 53.01], [3.59, 0.89, 51.66], [1.64, 4.11, 51.77], [3.59, 9.34, 51.23], [3.58, 3.79, 50.1], [1.65, 9.58, 49.57], [3.59, 6.27, 49.53], [1.64, 1.1, 48.96], [1.64, 6.5, 47.85], [3.59, 0.79, 47.3], [1.65, 4.03, 47.22], [3.6, 9.3, 46.76], [3.59, 3.81, 45.53], [1.65, 9.53, 45.06], [3.59, 6.3, 44.99], [1.64, 1.02, 44.53], [1.64, 6.52, 43.3], [3.59, 0.79, 42.84], [1.65, 4.03, 42.77], [3.6, 9.3, 42.3], [3.59, 3.81, 41.08], [1.65, 9.53, 40.61], [3.59, 6.3, 40.54], [1.64, 1.02, 40.08], [1.64, 6.52, 38.85], [3.59, 0.79, 38.39], [1.65, 4.03, 38.32], [3.6, 9.3, 37.85], [3.59, 3.81, 36.63], [1.65, 9.53, 36.16], [3.59, 6.31, 36.09], [1.66, 1.0, 35.57], [1.64, 6.54, 34.41], [3.6, 0.78, 33.87], [1.64, 4.02, 33.96], [3.61, 9.32, 33.27], [3.58, 3.66, 32.32], [1.65, 9.65, 31.6], [3.6, 6.21, 31.62], [1.68, 7.38, 30.3]], "relaxed_positions_A": [[1.94, 2.77, 7.79], [1.95, 0.02, 7.47], [0.01, 0.02, 9.36], [3.89, 2.77, 9.59], [1.94, 2.75, 11.53], [1.95, 0.01, 11.45], [0.0, 0.0, 13.43], [0.0, 2.75, 13.43], [1.95, 2.75, 15.38], [1.95, 0.0, 15.38], [0.0, 0.0, 17.32], [0.0, 2.75, 17.32], [1.95, 2.75, 19.27], [1.95, 0.0, 19.27], [0.0, 0.0, 21.22], [0.0, 2.75, 21.22], [1.95, 2.75, 23.16], [1.95, 0.0, 23.16], [3.84, 0.05, 25.09], [0.01, 2.9, 25.12], [1.99, 2.77, 27.13], [1.86, 0.12, 26.89], [1.15, 0.19, 29.48], [0.02, 2.48, 29.08], [1.94, 8.27, 7.79], [1.95, 5.52, 7.47], [0.01, 5.52, 9.36], [3.89, 8.27, 9.59], [1.94, 8.25, 11.53], [1.95, 5.51, 11.45], [0.0, 5.5, 13.43], [0.0, 8.25, 13.43], [1.95, 8.25, 15.38], [1.95, 5.5, 15.38], [0.0, 5.5, 17.32], [0.0, 8.25, 17.32], [1.95, 8.25, 19.27], [1.95, 5.5, 19.27], [0.0, 5.5, 21.22], [0.0, 8.25, 21.22], [1.95, 8.25, 23.16], [1.95, 5.5, 23.16], [-0.0, 5.51, 25.18], [3.85, 8.14, 25.09], [1.83, 8.32, 26.97], [1.92, 5.51, 27.35], [-0.01, 5.11, 29.2], [3.69, 8.85, 28.75], [1.67, 1.88, 52.97], [3.62, 0.87, 51.62], [1.66, 4.09, 51.73], [3.62, 9.32, 51.19], [3.61, 3.77, 50.06], [1.68, 9.56, 49.53], [3.61, 6.25, 49.49], [1.67, 1.08, 48.92], [1.66, 6.49, 47.81], [3.61, 0.77, 47.26], [1.67, 4.01, 47.18], [3.62, 9.29, 46.72], [3.62, 3.79, 45.49], [1.68, 9.51, 45.02], [3.61, 6.28, 44.95], [1.67, 1.0, 44.49], [1.67, 6.5, 43.26], [3.61, 0.77, 42.8], [1.67, 4.01, 42.73], [3.62, 9.29, 42.26], [3.62, 3.79, 41.04], [1.68, 9.51, 40.57], [3.61, 6.28, 40.5], [1.67, 1.0, 40.04], [1.67, 6.5, 38.81], [3.61, 0.77, 38.35], [1.67, 4.01, 38.28], [3.62, 9.29, 37.81], [3.62, 3.79, 36.59], [1.68, 9.51, 36.12], [3.61, 6.29, 36.06], [1.68, 0.99, 35.56], [1.66, 6.51, 34.36], [3.63, 0.76, 33.86], [1.66, 3.98, 33.96], [3.64, 9.32, 33.25], [3.61, 3.66, 32.28], [1.69, 9.69, 31.59], [3.66, 6.19, 31.59], [1.73, 7.41, 30.26]], "largest_force_eV_per_A": 0.024}, "notes_on_the_results": {"warnings": ["The joined cell has rearranged, moving an atom of Ag in AgCl by 1.3 Å, and another search could end elsewhere.", "Alone, the slab of AgCl has rearranged, moving an atom of Ag by 1.6 Å. Its bare levels are that slab's, and the work is measured against it.", "The calculated cell of GeSe differs in shape from its measured one by over 5%, so the fit and the strains may not be the real crystal's."]}, "run_times": ["structure search with the learned potential PET-MAD and D3 (88 atoms): 176 s on 16 vCPUs (AMD EPYC).", "r²SCAN+rVV10 potentials and edges of a bulk crystal in our DFT code, 2 runs (2 to 8 atoms): 7 s each on 16 vCPUs (AMD EPYC, Intel Xeon).", "HSE06 band edges of a bulk crystal in our DFT code, 2 runs (2 to 8 atoms): 9 to 10 s each on 16 vCPUs (AMD EPYC, Intel Xeon).", "r²SCAN+rVV10 relaxation of a slab in our DFT code, 3 runs (40 to 88 atoms): 53 to 259 s each on 16 vCPUs (Intel Xeon).", "r²SCAN+rVV10 single point of a slab in our DFT code, 3 runs (40 to 88 atoms): 46 to 188 s each on 16 vCPUs (Intel Xeon)."]}